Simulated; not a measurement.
{"material": "amorphous SiO₂/largely crystalline HfO₂ with an oxide layer of Ce, at 10.9×10¹⁴ cations/cm²", "family": "thinner and thicker dipole layers between amorphous silica and largely crystalline hafnia", "design": {"dopant": "Ce", "codopant": null, "share": 50, "cations": 12}, "added_cations_1e14_per_cm2": {"Ce": 10.88}, "method": "Learned potentials made this structure. NEP89 quenched the two films, and PET-MAD relaxed them, and then, with every mass set to 25 u, melted the middle of the stack at 5000 K, held it at 3200 K for 4.5 ps, cooled it to 1400 K in 9 ps and then to 100 K, and relaxed it. r²SCAN at 500 eV (PAW, Γ point, dipole correction) then relaxed it for up to 12 steps, towards 0.12 eV/Å. Atoms tagged 0 stayed where the potentials put them, and those tagged 2 moved as one body. The undoped stacks' and crystalline oxides' values were calculated beforehand in the DFT code, with the same PAW files. A threshold shift is the vacuum step of a blank, which is the same stack with a layer of HfO₂, less this stack's. The blank's layer has as many cations as this one. What HSE06 adds to the blank is taken from a blank with eight. No cell was tested for whether bonds still join the silica to the hafnia.", "check_against_measurements": "At this dose the method failed its check. With La, Al and Y, mean shifts from the blank were 0.37 V off, where predicting no shift gives 0.29, though the three came out in the measured order. From the stack with no layer, which wasn't the check's zero, they were 0.20 V off. The measured values were interpolated or scaled from other doses, and the other elements and quantities are unchecked at this one. No measured shift was compared for Ce.", "limits": "There is no silicon channel, gate metal or fixed charge, and the layer was put at the interface by hand. The potentials have no explicit long-range electrostatics. PET-MAD's energies favour large dipoles more than r²SCAN's do, so it probably exaggerates differences between layers. The slab's free faces can set its gap. The melt's height is fixed by an assumed volume for each oxide, which the added thickness mostly repeats.", "note": "This is one small glass. Its step scatters from glass to glass by 0.6 to 1.2 V, depending on the layer, so only the mean of many is a prediction. A state's shares are as the DFT code divides it among the atoms, and another division would give other shares.", "zero_of_the_shifts": "The blank only adds HfO₂ to HfO₂, which should shift nothing, yet its vacuum step lies 0.41 ± 0.05 V from that of the stack with no layer, for an unknown cause. So the zero of these shifts is unsure by about that much, and those from the blank were mostly more negative than the measured ones.", "threshold_shift_of_all_cells_V": {"mean": -0.742, "standard_error": 0.063, "cells": 125, "mean_from_the_stack_with_no_layer": -0.341}, "r2SCAN": {"vacuum_step_hafnia_less_silica_eV": -0.677, "slab_gap_eV": 1.271, "highest_filled_state_shares": {"O": 0.95, "Si": 0.0, "Hf": 0.04, "Ce": 0.0}, "lowest_empty_state_shares": {"O": 0.04, "Si": 0.0, "Hf": 0.0, "Ce": 0.96}, "threshold_shift_V": -0.781, "largest_force_left_eV_per_angstrom": 0.065, "dopants": {"Ce": {"effective_coordination_number": 5.42, "oxygen_bond_angstrom": 2.254, "share_of_its_oxygens_on_Si": 0.39, "share_of_its_oxygens_on_Hf": 0.45}}, "Si_O_Si_bridges": 40, "oxygens_on_one_Si": 16, "O_O_bonds": 0}, "structure_from_the_learned_potentials": {"cell_angstrom": [10.5, 10.5, 31.0], "elements": "O O O O O O O O O Si O O Si Si O Si Si Si O O O O O O O Si O O O O O Si O O O O O O O O O O Si Si Si O Si O O O Si O O O Si Si O O Si Si Si O Si O Si Si O O Si O Si Si O Hf O O O O O O O Hf Hf O O O Hf Hf O Hf O O O Hf Hf O Hf O O O Hf O O O O O O Hf O O O O Hf O O Hf O Hf Hf O O O O Hf O Hf O O O O O Hf O Hf Hf O Hf Hf O Hf O Hf O O Ce Ce Ce O Ce O O O Ce O Ce O O O O O O O O O O O O Ce Ce O O O O O Ce Ce Ce O Ce O", "tags": "100100010010101110101101110110001101111000110010000000101110111110110000222121121221112121122211111112121211212221111122122112111222221221222122111111111111111111111111111111111111", "positions_angstrom": [[2.773, 2.475, 10.388], [7.977, 2.748, 6.979], [0.426, 9.484, 7.562], [8.218, 9.872, 14.009], [2.584, 2.646, 5.852], [4.185, 0.449, 6.313], [9.515, 9.741, 5.375], [1.675, 5.727, 10.028], [2.039, 4.202, 7.878], [7.746, 1.691, 8.175], [10.101, 9.809, 12.284], [6.371, 1.012, 7.718], [2.533, 1.056, 9.602], [0.568, 9.525, 5.935], [7.689, 1.724, 12.284], [5.378, 5.311, 9.774], [1.779, 6.556, 11.419], [9.56, 9.828, 8.349], [6.478, 10.417, 10.425], [1.297, 8.131, 5.438], [8.531, 6.056, 10.302], [3.981, 0.414, 9.741], [8.597, 4.931, 5.738], [5.416, 7.715, 13.139], [7.46, 2.18, 9.701], [3.976, 2.977, 11.366], [0.085, 3.268, 6.35], [7.18, 5.29, 12.561], [6.076, 6.559, 10.579], [8.351, 9.051, 7.594], [9.152, 0.88, 8.179], [5.559, 10.349, 6.971], [0.121, 3.311, 14.363], [0.732, 0.267, 14.906], [2.138, 6.81, 7.613], [1.161, 8.053, 11.137], [9.719, 9.312, 9.842], [9.092, 9.2, 17.098], [1.178, 5.8, 12.696], [9.245, 4.48, 8.322], [2.243, 1.184, 8.004], [7.773, 6.522, 7.689], [7.47, 6.469, 11.497], [4.391, 10.173, 16.929], [9.147, 3.828, 6.813], [1.614, 5.299, 5.555], [9.395, 4.131, 15.078], [8.038, 7.598, 5.352], [1.598, 0.23, 5.602], [6.657, 4.666, 8.949], [1.607, 3.85, 6.36], [4.051, 5.562, 8.872], [10.165, 6.702, 6.718], [6.602, 9.758, 5.831], [6.779, 1.427, 10.986], [1.216, 6.734, 6.278], [2.719, 3.49, 16.166], [10.089, 8.017, 14.114], [5.118, 9.794, 9.762], [2.69, 1.112, 6.435], [4.19, 8.094, 12.165], [8.135, 7.811, 12.178], [0.427, 9.462, 10.9], [4.592, 8.647, 10.712], [9.041, 8.759, 13.144], [8.066, 5.465, 8.869], [4.811, 4.278, 10.874], [1.387, 0.187, 10.397], [8.619, 6.443, 6.316], [5.19, 9.317, 8.203], [2.451, 5.576, 8.626], [8.099, 9.102, 5.982], [5.388, 3.974, 23.831], [3.918, 7.475, 25.218], [2.622, 2.228, 25.593], [1.535, 9.192, 21.999], [5.065, 9.224, 25.643], [4.006, 2.232, 21.682], [5.274, 9.303, 18.014], [7.918, 3.976, 23.64], [6.458, 5.162, 17.633], [6.504, 5.724, 24.121], [1.254, 2.227, 24.118], [6.86, 0.273, 19.937], [9.278, 5.686, 21.752], [9.541, 7.538, 20.062], [1.255, 9.226, 24.116], [0.234, 9.262, 20.395], [10.316, 2.224, 25.645], [2.968, 0.451, 21.556], [6.776, 5.732, 21.947], [2.623, 9.229, 25.59], [2.622, 5.73, 25.592], [3.918, 0.474, 25.221], [8.148, 3.994, 21.568], [0.405, 6.03, 18.192], [2.89, 3.944, 21.435], [1.54, 0.554, 20.197], [4.43, 1.261, 17.29], [9.408, 4.049, 19.7], [5.478, 9.184, 20.175], [2.668, 7.476, 23.633], [6.9, 3.989, 19.976], [5.063, 5.724, 25.643], [9.589, 0.475, 19.838], [7.872, 5.727, 25.597], [8.129, 3.224, 14.572], [0.19, 5.81, 20.295], [0.138, 3.977, 23.831], [4.237, 0.341, 19.946], [0.139, 7.477, 23.83], [10.316, 9.226, 25.643], [9.169, 7.476, 25.223], [9.303, 2.268, 21.619], [1.479, 2.376, 21.948], [7.93, 3.935, 18.134], [4.072, 9.149, 21.743], [1.353, 4.287, 17.545], [3.917, 3.974, 25.221], [7.918, 0.476, 23.639], [3.494, 3.345, 12.849], [7.874, 2.228, 25.598], [7.92, 7.475, 23.639], [0.307, 2.2, 20.199], [1.565, 7.435, 20.108], [6.505, 2.226, 24.123], [1.502, 5.687, 21.966], [9.249, 9.287, 21.823], [3.249, 7.187, 15.135], [2.668, 0.476, 23.634], [5.39, 0.476, 23.831], [9.171, 0.474, 25.222], [0.139, 0.476, 23.827], [1.253, 5.728, 24.117], [2.954, 7.442, 21.56], [5.065, 2.225, 25.648], [6.506, 9.226, 24.12], [8.168, 0.483, 21.481], [5.392, 7.475, 23.83], [9.168, 3.975, 25.225], [7.874, 9.228, 25.596], [8.079, 7.487, 21.518], [2.665, 3.976, 23.637], [10.315, 5.726, 25.646], [9.42, 1.338, 13.939], [9.571, 7.024, 16.189], [5.424, 5.746, 19.798], [4.241, 3.82, 19.646], [5.523, 2.054, 19.956], [4.994, 4.901, 14.89], [9.452, 4.138, 16.742], [4.021, 5.679, 21.55], [6.231, 3.566, 13.439], [6.737, 9.191, 21.955], [7.379, 9.98, 16.312], [0.924, 9.246, 18.47], [4.1, 7.582, 19.726], [2.863, 9.687, 16.663], [3.03, 5.562, 17.889], [1.05, 5.404, 15.787], [5.274, 9.719, 15.587], [6.799, 2.189, 21.939], [1.504, 4.066, 19.864], [9.025, 5.652, 14.714], [8.971, 1.086, 15.987], [3.205, 9.167, 12.899], [0.907, 8.096, 16.273], [4.858, 3.305, 16.643], [2.293, 4.729, 14.272], [5.622, 2.322, 14.953], [3.349, 6.737, 11.823], [5.298, 1.98, 11.514], [7.336, 7.772, 15.809], [6.827, 2.398, 17.812], [5.383, 7.147, 15.181], [0.358, 0.273, 17.148], [1.844, 8.894, 14.509], [0.678, 2.32, 18.075], [2.344, 7.533, 17.929], [6.755, 7.521, 19.938]]}, "structure_after_r2SCAN": {"cell_angstrom": [10.5, 10.5, 31.0], "elements": "O O O O O O O O O Si O O Si Si O Si Si Si O O O O O O O Si O O O O O Si O O O O O O O O O O Si Si Si O Si O O O Si O O O Si Si O O Si Si Si O Si O Si Si O O Si O Si Si O Hf O O O O O O O Hf Hf O O O Hf Hf O Hf O O O Hf Hf O Hf O O O Hf O O O O O O Hf O O O O Hf O O Hf O Hf Hf O O O O Hf O Hf O O O O O Hf O Hf Hf O Hf Hf O Hf O Hf O O Ce Ce Ce O Ce O O O Ce O Ce O O O O O O O O O O O O Ce Ce O O O O O Ce Ce Ce O Ce O", "tags": "100100010010101110101101110110001101111000110010000000101110111110110000222121121221112121122211111112121211212221111122122112111222221221222122111111111111111111111111111111111111", "positions_angstrom": [[2.741, 2.433, 10.382], [7.977, 2.748, 6.979], [0.426, 9.484, 7.562], [8.164, 9.788, 13.997], [2.584, 2.646, 5.852], [4.185, 0.449, 6.313], [9.515, 9.741, 5.375], [1.645, 5.707, 10.009], [2.039, 4.202, 7.878], [7.746, 1.691, 8.175], [10.053, 9.761, 12.277], [6.371, 1.012, 7.718], [2.513, 1.011, 9.598], [0.568, 9.525, 5.935], [7.668, 1.616, 12.269], [5.369, 5.282, 9.768], [1.719, 6.499, 11.416], [9.56, 9.828, 8.349], [6.446, 10.345, 10.428], [1.297, 8.131, 5.438], [8.516, 6.016, 10.318], [3.954, 0.372, 9.754], [8.597, 4.931, 5.738], [5.38, 7.681, 13.079], [7.446, 2.142, 9.711], [3.964, 2.925, 11.336], [0.085, 3.268, 6.35], [7.142, 5.246, 12.572], [6.05, 6.52, 10.592], [8.351, 9.051, 7.594], [9.152, 0.88, 8.179], [5.559, 10.349, 6.971], [0.094, 3.211, 14.294], [0.707, 0.143, 14.861], [2.138, 6.81, 7.613], [1.1, 8.002, 11.168], [9.692, 9.282, 9.834], [9.029, 9.04, 17.049], [1.105, 5.705, 12.657], [9.245, 4.48, 8.322], [2.243, 1.184, 8.004], [7.773, 6.522, 7.689], [7.438, 6.416, 11.501], [4.349, 10.026, 16.841], [9.147, 3.828, 6.813], [1.614, 5.299, 5.555], [9.366, 4.022, 15.01], [8.038, 7.598, 5.352], [1.598, 0.23, 5.602], [6.657, 4.666, 8.949], [1.607, 3.85, 6.36], [4.051, 5.562, 8.872], [10.165, 6.702, 6.718], [6.602, 9.758, 5.831], [6.76, 1.353, 10.971], [1.216, 6.734, 6.278], [2.616, 3.323, 16.066], [10.028, 7.919, 14.069], [5.081, 9.739, 9.763], [2.69, 1.112, 6.435], [4.133, 8.056, 12.13], [8.08, 7.777, 12.153], [0.391, 9.418, 10.899], [4.522, 8.561, 10.654], [8.994, 8.695, 13.123], [8.066, 5.465, 8.869], [4.798, 4.222, 10.841], [1.367, 0.123, 10.38], [8.619, 6.443, 6.316], [5.19, 9.317, 8.203], [2.451, 5.576, 8.626], [8.099, 9.102, 5.982], [5.258, 3.766, 23.7], [3.789, 7.266, 25.087], [2.493, 2.019, 25.462], [1.428, 9.004, 21.867], [4.935, 9.016, 25.513], [3.883, 2.027, 21.542], [5.317, 9.195, 17.886], [7.788, 3.767, 23.51], [6.393, 4.909, 17.486], [6.375, 5.516, 23.99], [1.124, 2.019, 23.987], [6.766, 0.075, 19.826], [9.161, 5.477, 21.635], [9.435, 7.324, 19.94], [1.125, 9.018, 23.985], [0.117, 9.055, 20.291], [10.186, 2.016, 25.514], [2.847, 0.239, 21.424], [6.648, 5.519, 21.791], [2.494, 9.021, 25.46], [2.492, 5.522, 25.461], [3.788, 0.266, 25.09], [8.027, 3.783, 21.447], [0.34, 5.854, 18.099], [2.784, 3.742, 21.312], [1.43, 0.356, 20.043], [4.289, 1.104, 17.223], [9.322, 3.834, 19.587], [5.389, 8.986, 20.076], [2.538, 7.268, 23.502], [6.807, 3.767, 19.824], [4.933, 5.515, 25.512], [9.489, 0.276, 19.704], [7.743, 5.519, 25.466], [8.117, 3.084, 14.516], [0.086, 5.601, 20.201], [0.008, 3.768, 23.7], [4.125, 0.107, 19.828], [0.009, 7.268, 23.7], [10.187, 9.018, 25.513], [9.039, 7.267, 25.092], [9.19, 2.06, 21.5], [1.359, 2.182, 21.806], [7.844, 3.686, 18.019], [3.972, 8.942, 21.644], [1.259, 4.093, 17.45], [3.787, 3.765, 25.09], [7.789, 0.268, 23.508], [3.501, 3.279, 12.825], [7.745, 2.019, 25.467], [7.79, 7.266, 23.508], [0.194, 2.005, 20.093], [1.456, 7.228, 20.021], [6.376, 2.018, 23.992], [1.388, 5.46, 21.841], [9.134, 9.081, 21.697], [3.19, 6.981, 14.951], [2.538, 0.268, 23.504], [5.26, 0.268, 23.7], [9.041, 0.266, 25.091], [0.01, 0.268, 23.696], [1.124, 5.519, 23.986], [2.861, 7.249, 21.451], [4.935, 2.017, 25.517], [6.376, 9.017, 23.99], [8.059, 0.284, 21.368], [5.262, 7.266, 23.699], [9.038, 3.767, 25.094], [7.744, 9.02, 25.465], [7.967, 7.274, 21.392], [2.536, 3.768, 23.506], [10.186, 5.518, 25.515], [9.406, 1.231, 13.92], [9.495, 6.907, 16.166], [5.329, 5.535, 19.682], [4.151, 3.623, 19.504], [5.407, 1.841, 19.846], [4.96, 4.78, 14.83], [9.415, 3.985, 16.67], [3.906, 5.483, 21.407], [6.193, 3.458, 13.391], [6.622, 8.98, 21.825], [7.299, 9.872, 16.298], [0.825, 9.0, 18.37], [4.003, 7.415, 19.574], [2.862, 9.423, 16.611], [3.002, 5.36, 17.742], [0.955, 5.278, 15.714], [5.238, 9.662, 15.48], [6.679, 1.99, 21.804], [1.42, 3.874, 19.715], [8.953, 5.533, 14.665], [8.957, 0.942, 15.987], [3.162, 9.142, 12.854], [0.867, 7.929, 16.172], [4.763, 3.166, 16.584], [2.27, 4.667, 14.232], [5.583, 2.219, 14.904], [3.28, 6.69, 11.844], [5.288, 1.932, 11.488], [7.252, 7.651, 15.763], [6.743, 2.159, 17.673], [5.35, 6.996, 15.073], [0.302, 0.091, 17.095], [1.796, 8.737, 14.44], [0.577, 2.133, 17.958], [2.266, 7.326, 17.874], [6.658, 7.314, 19.8]]}, "run_times": ["melt and quench of 2 cells with the learned potential PET-MAD, 64 runs (180 atoms): 2,544 to 5,465 s each on 4 vCPUs (AMD EPYC, Intel Xeon).", "r²SCAN relaxation, 127 runs (180 atoms): 558 to 12,392 s each on 16 vCPUs (AMD EPYC, Intel Xeon).", "HSE06 single point, 4 runs (180 atoms): 775 to 987 s each on 16 vCPUs (AMD EPYC, Intel Xeon)."]}